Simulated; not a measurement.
{"formula": "Sr7SnP6", "space_group": "Ibam", "property": "effective masses", "method": {"name": "r²SCAN+rVV10 without spin–orbit coupling or phonons, as the bare bands' conductivity masses, averaged over each edge's carriers at 300 K", "program": "The DFT code and BoltzTraP2 26.3.1", "known_error": "In our tests against HSE06 with spin–orbit coupling, r²SCAN's mean masses were 8% off for the electrons of 12 semiconductors and 13% off for the holes of nine, which were mostly too light."}, "notes": ["A carrier's mass is the harmonic mean over directions.", "The distance to the next band is the least at one k-point, among the states within 0.1 eV of the edge.", "Coordinates of k are in the reciprocal axes of the conventional cell.", "The remaining notes are on the crystal's structure and ground state.", "The gap in r²SCAN+rVV10 is typically 20 to 30% too narrow, by our tests."], "values": {"electron_mass_mₑ": 0.3, "electron_masses_by_direction_mₑ": {"along a": 0.25, "along b": 0.29, "along c": 0.36}, "electron_density_of_states_mass_mₑ": 0.28, "effective_density_of_conduction_states_at_300_K_per_cm3": 3.8e+18, "conduction_bottom_at": "Γ", "distance_to_the_next_conduction_band_eV": 0.43, "hole_mass_mₑ": 2.4, "hole_masses_by_direction_mₑ": {"along c": 1.8, "along a": 1.9, "along b": 6.3}, "hole_density_of_states_mass_mₑ": 3.9, "effective_density_of_valence_states_at_300_K_per_cm3": 1.9e+20, "valence_top_at": "zone-boundary point k = (0.5, 0.5, 0)", "distance_to_the_next_valence_band_eV": 0.0}, "structure": {"cell": {"a": 7.906, "b": 14.343, "c": 15.444}, "sites": [["Sr", "4a", 0, 0, 0.25], ["Sr", "8j", 0.2165, 0.0486, 0], ["Sr", "16k", 0.1222, 0.2848, 0.1301], ["Sn", "4b", 0.5, 0, 0.25], ["P", "8j", 0.1104, 0.8442, 0], ["P", "16k", 0.2008, 0.3868, 0.3191]], "relaxed_in": "r²SCAN+rVV10", "starting_structure": "a calculated one from the Alexandria database"}, "ground_state": {"method": "r²SCAN+rVV10", "program": "dft", "energy_above_hull_meV_per_atom": 89, "magnetic_order": "none"}, "run_times": {"this_property": ["r²SCAN+rVV10 single point with band energies, 6 runs (28 atoms, 16 k-points): from 14 s (bands at 20 k-points) to 80 s (bands at 320 k-points) on 16 vCPUs (AMD EPYC), summing to 5.2 min.", "BoltzTraP2, band interpolation and Boltzmann transport (28 atoms, 11 bands, 503 irreducible k-points): 10 s on 4 vCPUs (AMD EPYC).", "Together these used 83 vCPU-minutes."]}}